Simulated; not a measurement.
{"formula": "TiTa3N4", "space_group": "Pm-3m", "property": "surface energy and work function", "of": {"face": "(1 1 1)", "terminations": ["4 N, with TiTa3 at 1.26 Å beneath it as cut", "TiTa3, with 4 N at 1.26 Å beneath it as cut"]}, "method": {"name": "r²SCAN on a slab", "program": "dft", "known_error": "In our r²SCAN tests, work functions were 0.2 eV too low on average and up to 0.7 (37 faces of 16 crystals), and five elements' mean surface energies within 21% of measurement; compounds' are untested."}, "notes": ["The surface stress is rough: in our test on one face of a metal, it went from 0.8 to 1.9 N/m with the mesh and the thickness.", "The cut breaks 27.3 Ta–N (2.18 Å), 18.2 Ta–Ta (3.08 Å), 18.2 Ti–Ta (3.08 Å) and 9.1 Ti–N (2.18 Å) bonds per nm², for the two new faces together.", "The slab's two sides differ, so its energy and stress are their means, and any pair of numbers is in the order of the terminations.", "The slab is bare and stoichiometric. A learned potential (PET-OMat) chose its cut and starting positions, from which r²SCAN relaxed it, with its middle held. A reconstruction may have been missed, and no other thickness was tried.", "The values leave out spin–orbit coupling."], "caution": "Some of these results are doubtful; see the notes after them.", "structure": {"cell": {"a": 4.361}, "sites": [["Ti", "1a", 0, 0, 0], ["Ta", "3c", 0, 0.5, 0.5], ["N", "1b", 0.5, 0.5, 0.5], ["N", "3d", 0.5, 0, 0]], "relaxed_in": "r²SCAN", "starting_structure": "an ordered model of a disordered alloy, made by putting other elements into a structure from the Materials Project or the Crystallography Open Database and relaxing it with the learned potential PET-OMat", "slab": {"atoms": 40, "thickness_A": 12.6, "surface_cell": {"a": 6.17, "b": 6.17, "gamma": 60.0}}}, "values": {"mean_surface_energy_J_per_m2": 2.13, "work_function_eV": [5.44, 5.06], "mean_tensile_surface_stress_averaged_over_directions_N_per_m": 1.1, "outer_atoms_move_out_from_slab_middle_A": [{"N": -0.23}, {"Ti": -0.06, "Ta": -0.08}]}, "ground_state": {"method": "r²SCAN", "program": "dft", "energy_above_hull_meV_per_atom": 265, "magnetic_order": "none"}, "notes_on_the_results": {"notes": ["Relaxed in a learned potential, the crystal itself gains a little by distorting, which may have lowered this surface energy by up to 0.18 J/m²."]}, "run_times": {"this_property": ["The learned potential PET-OMat, first guess at the structure, which DFT may not use (8 atoms): 8 s on 4 vCPUs (AMD EPYC).", "The learned potential PET-OMat, screening and relaxations of candidate slabs, 4 runs (at most 112 atoms): from 30 s to 53 s (both of those: 1 face) on 16 vCPUs, summing to 2.8 min.", "r²SCAN relaxation in a fixed cell, 7 runs (cell with vacuum): from 46 s (40 atoms, 36 k-points, 11 steps) to 3.4 min (64 atoms, 36 k-points, 11 steps) on 16 vCPUs (AMD EPYC), summing to 14 min.", "r²SCAN single point, 7 runs (cell with vacuum): from 25 s (40 atoms, 81 k-points) to 2.1 min (64 atoms, 81 k-points) on 16 vCPUs (AMD EPYC), summing to 9.2 min.", "r²SCAN single point, 3 runs (8 atoms): from 32 s (2,106 k-points) to 67 s (2,664 k-points) on 4 vCPUs (AMD EPYC), summing to 2.5 min.", "Together these used 7.0 vCPU-hours.", "These runs were for 7 cuts of its faces together."]}}